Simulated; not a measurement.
{"title": "Diffusion of Si through Hf, as an interstitial", "series": ["Guests in Hf, between the sites", "Si in elemental metals, between the sites"], "method": "Plane-wave PAW DFT in our DFT code, in a neutral periodic cell of the ideal crystal, of fixed size, at 0 K, with no zero-point energy or spin–orbit coupling. The learned potential PET-MAD-S 1.6 proposed starting structures, and gives none of the values. r²SCAN relaxed them with quicker settings: a 2×2×2 k-mesh, a smearing of 0.2 eV, coarser grids, larger cores for a host's late metals, and plane waves that fade out around 390 eV. r²SCAN's energies are single points at those structures, on a 5×5×5 mesh (interpolated from a coarser one) with that cutoff at 390 eV and a search for lower electronic and magnetic states, and are extrapolated from a smearing of 0.1 eV to none. PBEsol, RPBE and optB86b-vdW gave single points on the coarse mesh, with spin only where r²SCAN has moments and with those structures stretched to each one's own lattice, and take r²SCAN's correction for the mesh.", "search": "The potential found 3 forms and tried 37 paths between them. r²SCAN then made 8 relaxations, screened the saddles that could matter by single points, and made 7 climbing-image elastic bands, from bent starts. No saddle's vibrations were calculated. The search lets the guest push out a host atom that stays near, but adds no other defect to the ideal crystal. This is diffusion through the perfect lattice, while in a real film grain boundaries are often much faster.", "definitions": "The migration barrier is the highest saddle of the lowest path found on which the guest can travel without end, over the defect's lowest form. The highest saddle over the guest's own element is the solution energy plus the barrier. The guest comes from diamond-cubic Si. A relaxation volume is by how much the defect would swell the crystal at a fixed shape (which the bulk modulus also assumes), and directions are on the conventional cell's three axes.", "known_errors": "Against measurements, the main method's activation energies, by the lower of both routes, were 24% off on average (0.28 eV, and at worst 56% too low, for Ni in Zr) for 5 fast diffusers in Ti and Zr. Differences between guests in one host were off by 0.26 eV, which is 26% of their mean size, and 6 of the 6 over 0.3 eV had the right sign. That misses our mark for the values. The barrier wasn't checked apart from the other terms. In tests, a final mesh 1.6 times as dense moved 9 barriers by 0.01 eV on average (0.4% of their size, and 0.03 eV at most), and 21 vacancies' formation energies by 0.03 eV on average (1.4% of their size, and 0.13 eV at most). Cells of twice the size moved 14 barriers by 0.09 eV on average (3.0% of their size, and 0.39 eV at most), and 12 vacancies' formation energies by 0.07 eV on average (2.3% of their size, and 0.29 eV at most). VASP in our DFT code's place moved 7 barriers by 0.01 eV on average (0.3% of their size, and 0.02 eV at most), and 4 vacancies' formation energies by 0.01 eV on average (0.3% of their size, and 0.02 eV at most). The search can miss a lower path or form. Of 53 routes that a test searched again, twice as hard and with other potentials, 4 ended with a saddle or a resting form over 0.1 eV lower, and 2 with one that much higher, by up to 23% of the barrier. ", "host": {"name": "Hf", "structure": "hexagonal close-packed", "space_group": "P6_3/mmc (194)", "r²SCAN lattice constants, Å": [3.199, 3.199, 5.047], "r²SCAN bulk modulus, GPa": 110, "supercell": "96 sites, at least 12.79 Å from their images"}, "values": {"migration barrier, eV": {"r²SCAN": 1.02, "PBEsol": 0.83, "RPBE": 1.05, "optB86b-vdW": 0.86}, "solution energy, eV": {"r²SCAN": 0.79, "PBEsol": 0.86, "RPBE": 0.72, "optB86b-vdW": 0.95}, "highest saddle over the guest's own element, eV": {"r²SCAN": 1.81, "PBEsol": 1.69, "RPBE": 1.78, "optB86b-vdW": 1.81}, "highest saddle over the guest on a host's site, eV": {"r²SCAN": 2.4, "PBEsol": 2.52, "RPBE": 2.28, "optB86b-vdW": 2.48}, "directions": "That barrier is for travel within the (0 0 1) plane or any equivalent.", "migration barrier in all three dimensions, eV": {"r²SCAN": 1.41, "PBEsol": 1.24, "RPBE": 1.47, "optB86b-vdW": 1.28}, "agreement": "r²SCAN, PBEsol, RPBE and optB86b-vdW put the migration barrier from 0.83 to 1.05 eV, a spread of 22% of r²SCAN's value."}, "rates": {"about": "Each is log₁₀ of a rate in s⁻¹, as ν exp(−E/kT) with that functional's energy. ν is 4 THz, the frequency in a sine-shaped well of the limiting hop's r²SCAN height, length and mass. That leaves out the entropy and the number of equivalent hops, which can add two or more decades, and an error of 0.1 eV is 0.75 decades at 400 °C.", "one interstitial's passages over the highest saddle": {"100 °C": {"r²SCAN": -1.1, "PBEsol": 1.4, "RPBE": -1.6, "optB86b-vdW": 1.0}, "400 °C": {"r²SCAN": 5.0, "PBEsol": 6.4, "RPBE": 4.7, "optB86b-vdW": 6.1}, "800 °C": {"r²SCAN": 7.8, "PBEsol": 8.7, "RPBE": 7.7, "optB86b-vdW": 8.6}}}, "the lowest form, in r²SCAN": {"form": "The guest lies off the sites, 2.2 Å from the nearest.", "guest's nearest atoms' distances, Å": {"Hf": [2.49, 2.49, 2.5, 2.5, 2.51, 2.51]}, "guest's moment, μB": 0.0, "relaxation volume, Å³": 23.2, "atoms around the guest (x y z from it, Å)": "Hf -1.73 -0.96 -1.52; Hf 0.04 -1.98 1.52; Hf -1.70 1.06 1.50; Hf 1.77 -0.95 -1.50; Hf 0.03 2.04 -1.47; Hf 1.75 1.04 1.47; Hf -3.15 -1.79 1.25; Hf 0.02 -3.62 -1.25"}, "the highest saddle, in r²SCAN": {"on a hop in which": "the guest moves 3.17 Å", "guest's nearest atoms' distances, Å": {"Hf": [2.45, 2.45, 2.68, 2.68, 2.69, 2.69]}, "guest's moment, μB": 0.0, "relaxation volume, Å³": 19.4, "atoms around the guest (x y z from it, Å)": "Hf 1.36 -0.79 1.88; Hf -1.36 0.78 -1.89; Hf -0.78 2.29 1.16; Hf -2.37 -0.47 1.16; Hf 0.78 -2.29 -1.17; Hf 2.37 0.47 -1.17; Hf -0.73 -3.20 1.32; Hf 2.41 2.24 1.32"}, "path": {"about": "Energies here are r²SCAN's with the quicker settings, over form A, which is the lowest with the final ones. These hops can be repeated without end, and each round advances the guest by 2.77 Å along [1 2 0] on average.", "forms": {"A": {"energy, eV": 0.0, "form": "The guest lies off the sites, 2.2 Å from the nearest."}}, "hops": [{"from": "A", "to": "A", "in which": "the guest moves 3.17 Å", "top, eV": 0.94}]}, "run_times": ["r²SCAN relaxation of the perfect supercell, in our DFT code (96 atoms): 105 s on 16 vCPUs (AMD EPYC).", "r²SCAN single points at the full cutoff, on the fine mesh with a search for lower electronic states, and on the coarse mesh, in our DFT code, 4 runs (96 to 97 atoms): 901 to 2,453 s each on 32 vCPUs (AMD EPYC, Intel Xeon).", "single points in PBEsol, RPBE, optB86b-vdW, in our DFT code, 2 runs (96 to 97 atoms): 333 to 1,359 s each on 8 vCPUs (AMD EPYC).", "relaxations of a reference crystal or molecule in each functional, in our DFT code, 4 runs (2 to 8 atoms): 5 to 14 s each on 8 vCPUs (AMD EPYC).", "a search for forms and paths with the learned potential PET-MAD-S 1.6, which only proposes structures (97 atoms): 468 s on 8 vCPUs (AMD EPYC).", "a stretch of the search for the lowest path, which is many r²SCAN relaxations and elastic bands, in our DFT code, 5 runs (97 atoms): 1,195 to 3,347 s each on 16 vCPUs (AMD EPYC, Intel Xeon)."]}